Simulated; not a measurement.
{"fragment": "Ni(acac)", "formula": "NiC5H7O2", "abbreviations": {"acac": "acetylacetonate, C5H7O2"}, "face": "NiSi(111)", "about": "Part of a network of reactions for the thermal atomic layer deposition of NiSi on itself. The slab was cut from the crystal at rev-vdW-DF2's lattice (a = 5.156, b = 3.364, c = 5.600 Å), and is 8.2 Å thick, with its lowest 57% of atoms held and Ni and Si outermost. In rev-vdW-DF2 it had the lowest surface energy, by only 1 to 3%, of 39 endings of 9 low-index faces that aren't polar, each in its smallest cell, at chemical potentials midway between those of the film's equilibria with its two neighbouring solids. In rev-vdW-DF2's tests of this slab with Cl, CO and an adatom, a finer k-mesh than the energies' moved an energy of adsorption by up to 0.01 eV (0.8%), a wider cell (where the site was the same) by 0.009 eV (0.7%), and more held layers by 0.03 eV (2.3%), where the percentages are of those energies' mean size.", "method": "Plane-wave PAW DFT. rev-vdW-DF2 made the structures and vibrations, from starts that learned potentials proposed, and r²SCAN+rVV10, optB88-vdW and RPBE are single points on those structures. optB88-vdW is close kin to rev-vdW-DF2, so their agreement shows little, and RPBE has no dispersion, so it binds large fragments too weakly. A star marks what is adsorbed. Each fragment is alone in its cell on a clean face, where a film that grows is crowded and rough. Energies are electronic, with no zero-point energy unless they say so. The slab is Ni42Si48, with its lowest 51 atoms held, in a cell of 1.16 nm² by 25 Å, with a dipole correction. Its k-mesh is 2×2 shifted for structures and 3×3 shifted for energies, which are extrapolated from a Gaussian smearing of 0.2 eV. Each energy had a search for lower electronic states. rev-vdW-DF2's also tested for a magnet, and the other methods have spin only where it found one. Free molecules and solids were relaxed in rev-vdW-DF2 too, in cells and meshes of their own, and each method has one cutoff for them and the slab. Atoms count as bonded within 1.22 times the sum of their covalent radii plus 0.1 Å, and hollows of different stacking aren't told apart. Wavenumbers are with the slab held still, so by the reduced mass the stretch of a bond to one of its atoms is too low, by up to about half where that atom is much the lighter.", "search": "The learned potential PET-MAD relaxed 112 starts, which were made by docking it at random sites. It then tried 96 changes to the lowest. Another learned potential relaxed 144 more starts. DFT relaxed 6 of the proposed structures. Its state came from none of those searches' starts, but from a second search or a saddle's descent.", "known_errors": ["Against 9 binding energies of H, O and small molecules on Ru, Rh and Ir, derived from measurements, the mean absolute error was 0.33 eV (29% of the mean size) in rev-vdW-DF2, 0.49 (43%) in r²SCAN+rVV10, 0.33 (29%) in optB88-vdW and 0.29 (25%) in RPBE. In rev-vdW-DF2, all of them were too strong. RPBE's error is mostly that of NH₃ and two alkanes, which it binds too weakly or not at all. In rev-vdW-DF2, 7 differences between them of over 0.2 eV (0.61 on average) were 25% off, and 100% had the right sign. So rev-vdW-DF2 missed our pass mark (0.2 eV and 25%, with differences under 50% off and 85% right in sign). Trends between faces are barely tested. No measured case had a halogen, a precursor or a large ligand, or was on Mo or a compound.", "In all 26 whole reactions that were checked against tabulated enthalpies (of metal halides, carbonyls and RuO₄), all four methods put the way from the gaseous precursor to the film too far uphill, by a mean 1.6 to 1.9 eV a molecule (47% to 57% of the mean size). Their spread doesn't show this error, and how it's shared among the steps is unknown.", "A random 75 early fragments were searched again, about three times as hard and from another seed. In rev-vdW-DF2 that found a state over 0.1 eV lower (3% of a mean formation energy) in 6 of them, by at most 0.8 eV. The larger ones among them had had about 50 to 65 starts on PET-MAD, where later ones have 112."], "first_starts_that_became_something_else_on_PET-MAD": {"Ni* + acac*": 1}, "formation_energy_eV": {"reaction": "Ni(solid) + 5 CH4(g) + 2 H2O(g) → Ni(acac)* + 8.5 H2(g)", "rev-vdW-DF2": 2.93, "r²SCAN+rVV10": 3.33, "optB88-vdW": 2.8, "RPBE": 5.03, "range": "2.23 eV, 63% of their mean size (0.53 eV without RPBE)", "signs": "agree"}, "in_rev-vdW-DF2": {"bonded": "Ni to 2 Ni and 3 Si; C to 1 Si (×2); O to 1 Si", "bonds_to_the_slab_Å": {"Ni1–Si(s)": [2.28, 2.29, 2.3], "Ni1–Ni(s)": [2.6, 2.76], "C6–Si(s)": [2.02], "O7–Si(s)": [1.69], "C8–Si(s)": [1.98]}, "own_bonds_Å": {"C2–C6": 1.52, "C6–O7": 1.45, "C6–C8": 1.54, "C8–C10": 1.47, "C10–C11": 1.49, "Ni1–O15": 2.03, "C10–O15": 1.26}, "bader_charge_e": -2.05, "bader_charges_e": {"Ni1": -0.05, "C2": 0.03, "C6": -0.04, "O7": -1.3, "C8": -0.59, "C10": 0.83, "C11": 0.0, "O15": -1.12}, "work_function_eV": {"clean": 4.92, "with_it": 4.44}, "d_band_centre_of_the_bonded_atoms_when_clean_eV": -2.1, "largest_move_of_a_slab_atom_Å": 0.64, "poses_and_their_eV_above_it_on_the_structures_mesh": [["Ni to 2 Ni and 3 Si; C to 1 Si (×2); O to 1 Si", 0.0], ["Ni to 2 Ni and 3 Si; O to 1 Si", 0.32], ["Ni to 1 Ni and 3 Si; O to 1 Si", 0.44], ["Ni to 2 Ni and 3 Si; O to 1 Si (×2); C to 1 Si", 0.51], ["Ni to 2 Ni and 3 Si; O to 1 Si (×2); C to 1 Si", 0.57]], "structure_Å": "Ni1 0.00 0.00 0.71; C2 0.85 5.17 2.66; H3 1.31 4.83 3.60; H4 0.91 6.27 2.62; H5 -0.21 4.88 2.66; C6 1.56 4.56 1.46; O7 2.94 4.99 1.50; C8 1.35 3.04 1.32; H9 0.28 2.93 1.04; C10 1.57 1.99 2.34; C11 2.68 2.09 3.33; H12 2.83 3.11 3.69; H13 2.54 1.38 4.15; H14 3.61 1.81 2.79; O15 0.88 0.93 2.28; Ni(s) 1.23 0.74 -1.46; Si(s) -0.84 1.60 -0.67; Si(s) -1.12 -1.81 -0.16; Ni(s) -2.60 0.02 -0.22; Si(s) 2.00 -0.89 0.05; Si(s) 0.69 5.09 -0.27; Si(s) 3.71 5.29 0.02; Si(s) 2.27 2.43 -0.32"}, "run_times": ["a search for a fragment's poses with the learned potential PET-MAD (105 atoms): 911 s on 16 vCPUs (AMD EPYC).", "relaxations with a learned potential, and not DFT (105 atoms): 32 s on one shared H100.", "rev-vdW-DF2 relaxation of a slab, 7 runs (90 to 105 atoms): 40 to 597 s each on 16 vCPUs (AMD EPYC, Intel Xeon).", "rev-vdW-DF2 single point on a slab, with a search for lower electronic states, 3 runs (90 to 105 atoms): 27 to 287 s each on 16 vCPUs (AMD EPYC).", "r²SCAN+rVV10 single point on a slab, with a search for lower electronic states, 2 runs (90 to 105 atoms): 126 to 692 s each on 16 vCPUs (AMD EPYC, Intel Xeon).", "optB88-vdW single point on a slab, with a search for lower electronic states, 2 runs (90 to 105 atoms): 44 to 56 s each on 16 vCPUs (AMD EPYC).", "RPBE single point on a slab, with a search for lower electronic states, 2 runs (90 to 105 atoms): 29 to 107 s each on 16 vCPUs (AMD EPYC, Intel Xeon).", "rev-vdW-DF2 force constants of an adsorbate by finite differences in the DFT code, 3 runs (105 atoms): 539 to 1,560 s each on 16 vCPUs (AMD EPYC, Intel Xeon)."]}